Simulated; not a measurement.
{"formula": "VP2O7", "space_group": "P2_1/c", "property": "refractive index and optical absorption", "method": {"name": "r²SCAN+U by independent particles, moved to HSE06's gap, without excitons, local fields, phonons or spin–orbit coupling", "program": "dft", "known_error": "We have no test on magnets, and in our tests on 54 other crystals with direct gaps over 1.2 eV, it missed the refractive index measured below the gap by 3% on average."}, "notes": ["The onsets share the error of HSE06's gap. In our tests on seven magnetic oxides of Ti or V, HSE06's gap was 0.9 to 2.2 eV wider than the measured one.", "The remaining notes are on the crystal's structure and ground state.", "r²SCAN+U can choose the wrong magnetic order, or give one to a crystal that really has none.", "A U can give moments to a compound with one d electron that really has none, as it does the metal SrVO₃, and VO₂, whose ions really pair."], "caution": "Some of these results are doubtful; see the notes after them.", "structure": {"cell": {"a": 7.163, "b": 7.968, "c": 9.375, "beta": 110.47}, "sites": [["V", "4e", 0.2236, 0.0093, 0.2544], ["P", "4e", 0.1752, 0.7036, 0.4528], ["P", "4e", 0.4271, 0.2397, 0.5557], ["O", "4e", 0.0344, 0.5816, 0.3388], ["O", "4e", 0.1404, 0.6161, 0.8986], ["O", "4e", 0.169, 0.6817, 0.6109], ["O", "4e", 0.301, 0.1914, 0.3947], ["O", "4e", 0.3138, 0.1424, 0.12], ["O", "4e", 0.3899, 0.6512, 0.4534], ["O", "4e", 0.4845, 0.5868, 0.8456]], "relaxed_in": "r²SCAN+U (U = 1 eV on V)", "starting_structure": "a calculated one from the Materials Project"}, "values": {"refractive_index_at_long_wavelengths": 1.83, "electronic_permittivity": 3.34, "refractive_index_at_589_nm": 1.9, "refractive_index_at_589_nm_by_polarisation": {"at 34° from c": 1.83, "along b": 1.9, "at 55° from a": 1.96}, "birefringence_at_long_wavelengths": 0.105, "birefringence_at_589_nm": 0.129, "abbe_number": null, "onset_of_direct_absorption_at_1_per_μm_eV": 2.84, "onset_above_band_gap_eV": 0.23, "onset_of_direct_absorption_at_10_per_μm_eV": 4.04, "direct_absorption_at_589_nm_per_μm": 0, "efficiency_of_an_ideal_solar_cell_0.5_μm_thick_by_direct_absorption_percent": 5.7}, "ground_state": {"method": "r²SCAN+U", "program": "dft", "energy_above_hull_meV_per_atom": 0, "magnetic_order": "ferromagnetic"}, "notes_on_the_results": {"notes": ["Every transition is moved up by 1.61 eV, which makes the least direct gap 2.61 eV, as in HSE06. That is also its band gap.", "The transition across r²SCAN+U's least direct gap, at Γ, is forbidden or nearly so: its Kane energy 2|p|²/m is under 0.01 eV. The first transition at that point whose mean Kane energy is 1 eV or more lies 1.75 eV higher.", "The polarisations' onsets lie close together: their spread, from where one reaches 1 per μm to where all do, is 0.06 eV.", "Up to 10 eV, the mean ε₂, smoothed by 0.1 eV, has peaks of 0.70 at 3.1 eV, 2.6 at 4.5 eV, 3.1 at 5.3 eV and 1.9 at 7.9 eV.", "The mean index rises by 0.0740 from 656 to 486 nm, for an Abbe number of 12.1, which doesn't count, since the crystal absorbs at or near those wavelengths.", "Sunlight (AM1.5G) offers 4.9 mA/cm² above the band gap of 2.61 eV, of which a film 500 nm thick on a mirror, with no reflection at its front, absorbs 2.7. With only the radiative loss of a perfect absorber with that gap, a film's efficiency would be 5.7%. That is as uncertain as the absorption near the edge.", "The shift exceeds the gap that it corrects, so the strength of the absorption near the edge is uncertain. Where that absorption is strong, the index is uncertain too, even at long wavelengths. In a magnet one shift for all transitions is crude, and those within an ion's own shell, which colour many such crystals, are missing.", "The remaining notes are on the crystal's structure and ground state.", "The gap depends on the magnetic order: on the k-points of the final runs in r²SCAN+U, an order with opposed spins at +0.8 meV per V has a gap about 0.3 eV wider than the given order's."]}, "run_times": {"this_property": ["HSE06 single point with band energies (40 atoms, 20 k-points, bands at 6 k-points, spin-polarised): 3.9 min on 16 vCPUs (Intel Xeon).", "r²SCAN+U single point with independent-particle optics (40 atoms, 90 k-points, 263 bands, k·p interpolation between the k-points, spin-polarised): 4.8 min on 16 vCPUs (Intel Xeon).", "r²SCAN+U single point with independent-particle optics (40 atoms, 90 k-points, 1 k-point for the optics, 70 empty bands, spin-polarised): 3.0 min on 16 vCPUs (Intel Xeon).", "Together these used 3.1 vCPU-hours."]}}